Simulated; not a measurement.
{"formula": "Zn4P6N12S", "space_group": "I-43m", "property": "point defect", "of": {"defect": "As on S's site"}, "method": {"name": "r²SCAN supercell at one k-point, searched from several starting structures in PBEsol, corrected for its size, and set against HSE06's band edges", "program": "VASP 6.6.1, with our DFT code for the band edges and the permittivity, and pydefect 0.10.1 for the correction", "known_error": "Twenty-four acceptors' levels were 0.26 eV from measured ones on average, and mostly too deep; formation energies were 0.5 eV off for Schottky and Frenkel pairs, nearly all in halides, and a like calculation of neutral oxygen vacancies was 0.8 eV off."}, "notes": ["The remaining notes are on the crystal's structure and ground state.", "The gap in r²SCAN is typically 20 to 30% too narrow, by our tests."], "caution": "Some of these results are doubtful; see the notes after them.", "structure": {"cell": {"a": 8.176}, "sites": [["Zn", "8c", 0.1658, 0.1658, 0.1658], ["P", "12d", 0.25, 0.5, 0], ["N", "24g", 0.1401, 0.1401, 0.41], ["S", "2a", 0, 0, 0]], "relaxed_in": "r²SCAN", "starting_structure": "a calculated one from the Materials Project"}, "values": {"host_band_gap_eV": 5.83, "stable_charges": [2, 1, 0, -1], "transition_levels": [{"charges": "+2/+1", "above_valence_band_eV": 0.24, "below_conduction_band_eV": 5.58}, {"charges": "+1/0", "above_valence_band_eV": 0.94, "below_conduction_band_eV": 4.89}, {"charges": "0/-1", "above_valence_band_eV": 1.73, "below_conduction_band_eV": 4.1}], "formation_energy_with_fermi_level_at_valence_band_top_eV": {"+3": 0.74, "+2": 0.19, "+1": 0.43, "0": 1.37, "-1": 3.1}, "formation_energy_with_fermi_level_in_mid_gap_eV": 0.18, "growth_for_these_energies": {"chemical_potentials_from_elements_at_0_K_eV": {"As": -0.23, "S": -1.75}, "in_equilibrium_with": ["solid ZnS from the Materials Project", "solid Zn₃As₂ from the Materials Project", "solid ZnAs₂ from the Materials Project", "solid ZnP₂ from the Materials Project"]}, "unpaired_electrons": {"+2": 3, "+1": 2, "0": 1, "-1": 0}, "capture_of_a_carrier": {"charge_before": 0, "captures": "electron", "zero_phonon_line_eV": 4.1, "relaxation_energy_eV": 0.72, "mean_phonon_energy_meV": 51, "huang_rhys_factor": 14.0, "classical_barrier_to_nonradiative_capture_eV": 4.0, "emission_peak_if_radiative_eV": 3.38, "emission_width_at_300_K_eV": 0.52}}, "ground_state": {"method": "r²SCAN", "program": "our DFT code", "energy_above_hull_meV_per_atom": 0, "magnetic_order": "none"}, "notes_on_the_results": {"notes": ["Charges from +3 to −1 were calculated, in a supercell of 92 atoms whose images lie 11.6 Å apart. There, at one mean-value k-point, away from Γ, VASP relaxed 16 defect structures with PBEsol, and then, with r²SCAN, the best at each charge that the defect held. A relaxation stops, often at its first step in the second functional, once it is predicted to gain under 4 meV more in the first or 8 meV in the second, and that gain is counted. One that runs out of steps may have up to 50 meV left. The size correction (after Kumagai and Oba) uses a static permittivity of 8.1.", "Aligned by the mean electrostatic potential, HSE06's valence-band top lies 0.68 eV below r²SCAN's, and its conduction-band bottom 0.34 eV above r²SCAN's, whose gap is 4.81 eV with the supercell's settings. Unless it is said below, a deep level stays put while those edges move, so its depth changes by that edge's shift.", "At a charge of −1, it has 4 Zn at 2.30 to 2.32 Å, where S had 4 Zn at 2.35 Å. At a charge of 0, with one unpaired electron and 50% of the atoms' spin on one As, it has 4 Zn at 2.34 to 2.61 Å, where S had 4 Zn at 2.35 Å. At a charge of +1, with two unpaired electrons and 50% of the atoms' spin on one As, it has 4 Zn at 2.40 to 2.64 Å, where S had 4 Zn at 2.35 Å. At a charge of +2, with three unpaired electrons and 51% of the atoms' spin on one As, it has 4 Zn at 2.62 to 2.72 Å, where S had 4 Zn at 2.35 Å.", "By these energies the crystal can't form from N₂ at 1000 K and 1 bar (−1.03 eV for N), so the growth that needs the least of that gas is taken, whether or not it is the best.", "At a charge of 0 the defect can capture an electron from the conduction-band bottom, which frees 4.10 eV. The atoms then move, by 2.2 amu^½ Å in mass-weighted distance, and give 0.72 eV to phonons, so the emission peaks at 3.38 eV. Of that relaxation, 0.22 eV is the correction for the cell's size, mostly for the ions' polarisation beyond it. The motion and its forces are only those within the cell. By the forces that set off that motion, the phonons' mean energy is 51 meV, and so the Huang–Rhys factor is 14. That makes the band 0.45 eV wide at half its height in the cold, and 0.52 eV at 300 K. The two states' parabolas cross 4.0 eV up, which is the classical barrier to capture without light. Any error in HSE06's gap passes into these energies. Stiff modes rule the phonons' mean energy, so the Huang–Rhys factor is a lower bound. In our tests in GaN, this method's emission peaks were 0.15 to 0.9 eV too low.", "That near the valence-band top, and at so high a charge, (+2/+1) may not lie in the gap at all, given the error of the correction for the cell's size.", "With the Fermi level less than 2.73 eV below the conduction-band bottom its energy is below zero, so it would form until it had pushed the Fermi level back.", "At a charge of +3, where it isn't stable, the last carriers may be the band's own, which only so small a cell holds near the defect. The level (+2/+1) lies inside r²SCAN's own valence band, and would leave the gap if it moved with that edge to HSE06's. By this method, the last hole at a charge of +2 is bound hardly more deeply, if at all, than one that traps itself in the perfect crystal, which gains perhaps 0.22 eV with its self-interaction avoided. So it may belong or pass to the host, and that charge may not be stable. Each charge's spin was chosen at a k-point that splits degenerate levels, and in PBEsol unless another came close there, so a higher one may be the true one. Only the nearest neighbours are listed, so longer bonds may be left out. HSE06 often makes so wide a gap too narrow, by a few tenths of an eV or, in the widest, by over 2 eV, so levels may lie further from one edge or both than is given, and one just inside the true gap may be missed. The edges' error also passes into the formation energies of charged states, and of those with a shallow or localised carrier."]}, "run_times": {"this_property": ["Our DFT code, r²SCAN single point (23 atoms, 32 k-points): 10 s on 4 vCPUs (AMD EPYC).", "Our DFT code, HSE06 single point with band energies (23 atoms, 3×3×3 k-mesh, bands at 4 k-points): 62 s on 16 vCPUs (AMD EPYC).", "Our DFT code, r²SCAN single point with band energies (23 atoms, 4×4×4 k-mesh, bands at 4 k-points): 13 s on 4 vCPUs (AMD EPYC).", "Our DFT code, r²SCAN DFPT Γ-point phonons, permittivity and Born charges with their ground state (23 atoms, 32 k-points, further k-points of its own for the field's response): 43 s on 16 vCPUs (AMD EPYC).", "pydefect, finite-size charge corrections, 19 runs: 2 s each on 4 vCPUs (Intel Xeon), summing to 38 s.", "Its runs, timed or not, include those on the perfect crystal, and any on an element, but not those behind its hull of competing phases."]}}